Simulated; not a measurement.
{"material": "amorphous SiO₂/largely crystalline HfO₂ with an oxide layer of 75% Po and 25% Ga", "family": "dipole layers between amorphous silica and largely crystalline hafnia", "design": {"dopant": "Po", "codopant": "Ga", "share": 25}, "added_cations_1e14_per_cm2": {"Ga": 1.81, "Po": 5.44}, "method": "Learned potentials made this structure. NEP89 quenched the two films, and PET-MAD relaxed them, and then, with every mass set to 25 u, melted the middle of the stack at 5000 K, held it at 3200 K for 4.5 ps, cooled it to 1400 K in 9 ps and then to 100 K, and relaxed it. r²SCAN at 500 eV (PAW, Γ point, dipole correction) then relaxed it for up to 12 steps, towards 0.12 eV/Å. Atoms tagged 0 stayed where the potentials put them, and those tagged 2 moved as one body. The undoped stacks' and crystalline oxides' values were calculated beforehand in the DFT code, with the same PAW files. A threshold shift is the vacuum step of a blank, which is the same stack with a layer of HfO₂, less this stack's.", "check_against_measurements": "This method missed its check: for six elements, differences between mean shifts were 0.32 V off, where 0.25 was allowed and predicting no change gives 0.44. That supports a large change's direction, and not its size. The other quantities are unchecked. No measured shift was compared for Ga. No measured shift was compared for Po.", "limits": "There is no silicon channel, gate metal or fixed charge, and the layer was put at the interface by hand. The potentials have no explicit long-range electrostatics. PET-MAD's energies favour large dipoles more than r²SCAN's do, so it probably exaggerates differences between layers. The slab's free faces can set its gap. The melt's height is fixed by an assumed volume for each oxide, which the added thickness mostly repeats.", "note": "This is one small glass. Its step scatters from glass to glass by 0.6 to 1.2 V, depending on the layer, so only the mean of many is a prediction. A state's shares are as the DFT code divides it among the atoms, and another division would give other shares.", "zero_of_the_shifts": "The blank only adds HfO₂ to HfO₂, which should shift nothing, yet its vacuum step lies 0.26 ± 0.05 V from that of the stack with no layer, for an unknown cause. So the zero of these shifts is unsure by about that much, and those from the blank were mostly more negative than the measured ones.", "threshold_shift_of_all_cells_V": {"mean": -0.705, "standard_error": 0.066, "cells": 123, "mean_from_the_stack_with_no_layer": -0.446}, "r2SCAN": {"vacuum_step_hafnia_less_silica_eV": -1.371, "slab_gap_eV": 3.356, "highest_filled_state_shares": {"O": 0.95, "Si": 0.02, "Hf": 0.02, "Po": 0.0, "Ga": 0.0}, "lowest_empty_state_shares": {"O": 0.47, "Si": 0.01, "Hf": 0.01, "Po": 0.51, "Ga": 0.0}, "threshold_shift_V": -0.043, "largest_force_left_eV_per_angstrom": 0.1, "dopants": {"Ga": {"effective_coordination_number": 4.24, "oxygen_bond_angstrom": 1.877, "share_of_its_oxygens_on_Si": 0.22, "share_of_its_oxygens_on_Hf": 0.56}, "Po": {"effective_coordination_number": 4.07, "oxygen_bond_angstrom": 2.114, "share_of_its_oxygens_on_Si": 0.55, "share_of_its_oxygens_on_Hf": 0.36}}, "Si_O_Si_bridges": 39, "oxygens_on_one_Si": 18, "O_O_bonds": 0}, "structure_from_the_learned_potentials": {"cell_angstrom": [10.5, 10.5, 29.0], "elements": "O O O O O Si Si O Si Si Si O Si Si O O O Si O Si Si O O Si Si Si O O O O O Si O O O O O O O O Si O O O Si O O O O O O O O Si O O O Si Si O Si Si Si O Si O Si O O O O O Hf O O O Hf O Hf O O O O O O O Hf O O O Hf Hf O O O O Hf O O O O O O Hf Hf O Hf O Hf O O Hf O O Hf Hf O O Hf O Hf O Hf O Hf O Hf O O Hf O Hf O O Hf O O O O O O O Hf Hf O Po O O O O O Po Po Po O Ga Po O O Po O O O O O Ga O", "tags": "10101100000011110010110100110001001100111010000101011100101101001011011021122222121211221221222121211111111222211122211221121112221212122121121111111111111111111111111", "positions_angstrom": [[9.328, 0.018, 10.042], [6.463, 9.793, 5.085], [9.289, 5.179, 15.16], [7.145, 3.904, 5.466], [6.502, 7.748, 12.057], [10.128, 0.964, 8.993], [5.062, 9.721, 5.923], [4.737, 3.018, 6.009], [2.286, 0.317, 6.003], [1.471, 7.931, 7.272], [6.609, 5.971, 8.358], [3.157, 4.156, 7.739], [0.2, 6.035, 15.371], [9.599, 6.255, 11.047], [1.324, 7.961, 8.889], [2.24, 5.099, 17.9], [5.326, 6.929, 7.984], [5.747, 4.28, 6.201], [4.333, 7.754, 18.214], [3.699, 2.698, 7.199], [1.897, 7.156, 10.193], [5.943, 2.92, 10.483], [3.79, 0.089, 5.367], [2.581, 4.645, 16.384], [8.681, 3.822, 6.034], [6.807, 9.943, 8.352], [1.226, 0.842, 9.313], [4.644, 1.576, 15.95], [4.597, 8.189, 5.814], [6.177, 4.528, 7.752], [0.676, 4.201, 8.378], [5.76, 1.735, 9.404], [8.748, 3.639, 7.654], [8.982, 10.395, 5.146], [6.727, 6.206, 9.953], [5.392, 0.474, 10.417], [1.889, 9.407, 6.714], [8.011, 6.479, 7.638], [9.689, 2.435, 9.618], [7.075, 1.037, 8.687], [2.173, 4.301, 9.045], [4.516, 2.015, 8.418], [4.219, 5.921, 20.27], [9.978, 0.842, 7.362], [9.97, 1.032, 5.746], [5.452, 10.163, 7.462], [8.366, 7.775, 5.323], [2.264, 3.1, 10.179], [2.732, 6.909, 7.02], [4.748, 9.904, 12.9], [0.962, 0.732, 5.139], [0.756, 1.437, 11.853], [3.067, 0.759, 11.286], [1.824, 1.578, 10.637], [9.45, 2.54, 5.387], [2.49, 1.681, 6.876], [8.769, 7.59, 10.67], [7.912, 9.303, 5.664], [7.657, 5.108, 15.124], [2.936, 8.066, 10.995], [9.066, 6.73, 6.378], [7.146, 7.684, 10.59], [4.341, 6.862, 6.674], [4.889, 5.607, 5.769], [3.111, 1.484, 16.384], [9.337, 5.275, 5.696], [9.711, 3.873, 8.902], [6.753, 8.894, 9.59], [0.046, 7.358, 6.708], [2.53, 5.72, 9.713], [9.282, 5.024, 9.952], [7.828, 9.237, 7.298], [9.519, 9.412, 22.375], [6.983, 5.756, 19.18], [7.26, 1.492, 12.431], [0.132, 0.663, 22.095], [6.85, 7.662, 23.466], [5.699, 2.412, 23.905], [4.259, 2.41, 22.385], [2.891, 9.404, 23.848], [1.271, 8.068, 18.91], [0.447, 5.913, 23.911], [9.822, 4.219, 18.515], [5.699, 5.916, 23.905], [9.291, 5.944, 20.334], [10.202, 1.908, 17.016], [6.851, 4.163, 23.471], [2.89, 5.907, 23.859], [3.587, 9.512, 20.16], [0.132, 4.161, 22.098], [9.516, 2.413, 22.378], [1.453, 9.041, 15.123], [2.854, 0.661, 21.9], [5.379, 4.16, 22.089], [2.89, 2.403, 23.864], [7.464, 1.558, 16.021], [9.518, 5.913, 22.374], [9.158, 7.611, 18.414], [0.447, 2.41, 23.915], [4.789, 3.992, 18.172], [4.019, 2.398, 20.286], [0.791, 0.47, 19.189], [0.619, 7.296, 14.485], [6.139, 2.301, 17.229], [3.006, 7.547, 19.786], [1.928, 0.848, 15.408], [8.313, 10.31, 15.922], [5.38, 7.659, 22.08], [4.262, 5.909, 22.384], [2.857, 7.648, 21.899], [8.138, 2.416, 23.843], [7.826, 7.563, 19.835], [9.715, 0.688, 14.498], [7.152, 2.568, 19.004], [1.599, 7.658, 23.484], [1.597, 4.158, 23.491], [8.107, 4.162, 21.886], [7.111, 4.146, 13.93], [8.22, 4.125, 19.733], [8.107, 0.667, 21.886], [6.848, 0.663, 23.468], [6.97, 6.576, 15.147], [10.273, 9.376, 18.459], [8.138, 9.413, 23.836], [3.107, 4.254, 19.698], [5.821, 0.579, 18.276], [4.703, 9.516, 17.343], [2.854, 4.15, 21.907], [0.448, 9.41, 23.912], [4.264, 9.409, 22.377], [3.183, 0.629, 17.78], [1.599, 0.658, 23.486], [9.151, 9.432, 20.271], [0.135, 7.663, 22.09], [0.249, 6.079, 18.762], [5.699, 9.412, 23.898], [8.139, 5.916, 23.838], [3.276, 9.071, 15.965], [8.109, 7.66, 21.883], [6.959, 4.363, 16.475], [6.594, 9.112, 19.768], [5.377, 0.662, 22.083], [2.701, 0.889, 19.786], [7.484, 0.384, 19.647], [9.336, 2.343, 20.256], [5.188, 1.359, 12.195], [0.634, 6.679, 11.112], [9.409, 2.751, 12.645], [9.016, 5.569, 12.395], [1.383, 4.862, 15.279], [10.321, 9.487, 16.394], [7.825, 3.844, 12.045], [5.495, 5.745, 17.373], [0.326, 2.26, 15.172], [8.495, 10.447, 18.006], [3.034, 9.517, 12.066], [9.338, 0.666, 12.15], [2.5, 2.992, 16.464], [0.285, 6.536, 16.862], [6.148, 8.333, 14.04], [3.975, 5.283, 15.887], [1.723, 2.776, 19.431], [7.835, 9.384, 14.083], [1.704, 5.826, 20.136], [6.354, 9.269, 16.222], [0.054, 2.371, 18.819], [1.734, 9.53, 13.302]]}, "structure_after_r2SCAN": {"cell_angstrom": [10.5, 10.5, 29.0], "elements": "O O O O O Si Si O Si Si Si O Si Si O O O Si O Si Si O O Si Si Si O O O O O Si O O O O O O O O Si O O O Si O O O O O O O O Si O O O Si Si O Si Si Si O Si O Si O O O O O Hf O O O Hf O Hf O O O O O O O Hf O O O Hf Hf O O O O Hf O O O O O O Hf Hf O Hf O Hf O O Hf O O Hf Hf O O Hf O Hf O Hf O Hf O Hf O O Hf O Hf O O Hf O O O O O O O Hf Hf O Po O O O O O Po Po Po O Ga Po O O Po O O O O O Ga O", "tags": "10101100000011110010110100110001001100111010000101011100101101001011011021122222121211221221222121211111111222211122211221121112221212122121121111111111111111111111111", "positions_angstrom": [[9.29, -0.024, 9.931], [6.463, 9.793, 5.085], [8.895, 5.053, 14.986], [7.145, 3.904, 5.466], [6.284, 7.686, 11.996], [10.117, 0.971, 8.978], [5.062, 9.721, 5.923], [4.737, 3.018, 6.009], [2.286, 0.317, 6.003], [1.471, 7.931, 7.272], [6.609, 5.971, 8.358], [3.157, 4.156, 7.739], [-0.192, 5.923, 15.11], [9.55, 6.256, 11.038], [1.309, 7.961, 8.887], [1.799, 4.931, 17.63], [5.326, 6.929, 7.984], [5.747, 4.28, 6.201], [3.927, 7.374, 17.958], [3.699, 2.698, 7.199], [1.864, 7.144, 10.185], [5.89, 2.852, 10.557], [3.79, 0.089, 5.367], [2.165, 4.503, 16.112], [8.681, 3.822, 6.034], [6.807, 9.943, 8.352], [1.207, 0.867, 9.334], [4.252, 1.546, 15.606], [4.597, 8.189, 5.814], [6.177, 4.528, 7.752], [0.676, 4.201, 8.378], [5.693, 1.687, 9.45], [8.748, 3.639, 7.654], [8.982, 10.395, 5.146], [6.722, 6.162, 9.951], [5.2, 0.419, 10.389], [1.889, 9.407, 6.714], [8.011, 6.479, 7.638], [9.657, 2.446, 9.62], [7.035, 1.023, 8.758], [2.17, 4.296, 9.045], [4.516, 2.015, 8.418], [3.756, 5.701, 19.995], [9.978, 0.842, 7.362], [9.97, 1.032, 5.746], [5.452, 10.163, 7.462], [8.366, 7.775, 5.323], [2.239, 3.113, 10.2], [2.732, 6.909, 7.02], [4.55, 9.842, 12.924], [0.962, 0.732, 5.139], [0.609, 1.488, 11.829], [2.953, 0.802, 11.402], [1.748, 1.611, 10.678], [9.45, 2.54, 5.387], [2.49, 1.681, 6.876], [8.676, 7.59, 10.78], [7.912, 9.303, 5.664], [7.271, 4.94, 14.918], [2.897, 8.049, 11.001], [9.066, 6.73, 6.378], [7.052, 7.663, 10.602], [4.341, 6.862, 6.674], [4.889, 5.607, 5.769], [2.759, 1.346, 16.119], [9.337, 5.275, 5.696], [9.711, 3.881, 8.89], [6.732, 8.882, 9.585], [0.046, 7.358, 6.708], [2.511, 5.715, 9.719], [9.263, 5.064, 9.892], [7.828, 9.237, 7.298], [9.037, 9.223, 22.073], [6.523, 5.591, 18.876], [7.175, 1.096, 12.26], [-0.35, 0.473, 21.794], [6.369, 7.472, 23.164], [5.217, 2.222, 23.603], [3.778, 2.221, 22.084], [2.409, 9.214, 23.546], [0.816, 7.884, 18.678], [-0.035, 5.723, 23.609], [9.383, 4.052, 18.223], [5.218, 5.726, 23.603], [8.826, 5.776, 20.026], [9.777, 1.789, 16.703], [6.37, 3.973, 23.169], [2.408, 5.717, 23.557], [3.197, 9.316, 19.738], [-0.349, 3.971, 21.797], [9.034, 2.223, 22.076], [1.135, 8.887, 14.977], [2.372, 0.471, 21.598], [4.898, 3.971, 21.787], [2.409, 2.213, 23.562], [7.044, 1.387, 15.674], [9.036, 5.723, 22.072], [8.701, 7.429, 18.102], [-0.034, 2.22, 23.613], [4.332, 3.844, 17.893], [3.562, 2.214, 19.991], [0.356, 0.289, 18.904], [0.232, 7.184, 14.222], [5.754, 2.197, 16.881], [2.545, 7.316, 19.507], [1.571, 0.676, 15.194], [8.023, 10.212, 15.68], [4.899, 7.469, 21.778], [3.78, 5.719, 22.083], [2.375, 7.459, 21.598], [7.656, 2.226, 23.541], [7.362, 7.405, 19.517], [9.448, 0.524, 14.316], [6.729, 2.432, 18.682], [1.118, 7.468, 23.183], [1.116, 3.968, 23.189], [7.625, 3.973, 21.584], [6.802, 4.088, 13.591], [7.779, 3.969, 19.438], [7.625, 0.477, 21.584], [6.366, 0.473, 23.167], [6.564, 6.393, 14.976], [9.838, 9.182, 18.219], [7.656, 9.223, 23.534], [2.664, 4.047, 19.403], [5.411, 0.502, 18.003], [4.368, 9.3, 17.346], [2.373, 3.96, 21.605], [-0.034, 9.22, 23.61], [3.782, 9.219, 22.075], [2.856, 0.529, 17.523], [1.118, 0.469, 23.185], [8.627, 9.236, 19.97], [-0.347, 7.473, 21.789], [-0.194, 5.898, 18.476], [5.218, 9.223, 23.597], [7.657, 5.726, 23.536], [2.905, 8.878, 15.897], [7.627, 7.47, 21.582], [6.561, 4.138, 16.189], [6.096, 8.92, 19.2], [4.896, 0.473, 21.782], [2.253, 0.719, 19.488], [7.034, 0.266, 19.324], [8.866, 2.145, 19.941], [5.146, 1.225, 12.215], [0.582, 6.678, 11.083], [9.161, 2.603, 12.697], [8.982, 5.461, 12.335], [0.96, 4.716, 15.01], [9.979, 9.334, 16.194], [7.802, 3.806, 11.863], [5.042, 5.6, 17.127], [0.031, 2.135, 14.921], [8.119, 10.36, 17.742], [2.862, 9.516, 12.053], [9.238, 0.509, 12.043], [2.084, 2.845, 16.178], [-0.046, 6.447, 16.593], [5.788, 8.174, 13.978], [3.544, 5.16, 15.623], [1.266, 2.589, 19.122], [7.512, 9.146, 14.02], [1.239, 5.638, 19.858], [5.896, 9.064, 16.088], [-0.406, 2.182, 18.515], [1.448, 9.41, 13.152]]}, "run_times": ["melt and quench of 2 cells with the learned potential PET-MAD, 64 runs (167 atoms): 2,151 to 11,276 s each on 4 vCPUs (AMD EPYC, Intel Xeon).", "r²SCAN relaxation, 127 runs (167 atoms): 520 to 3,984 s each on 16 vCPUs (AMD EPYC, Intel Xeon).", "HSE06 single point, 4 runs (167 atoms): 663 to 1,108 s each on 16 vCPUs (AMD EPYC, Intel Xeon)."]}